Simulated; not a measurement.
{"material": "amorphous SiO₂/largely crystalline HfO₂ with an oxide layer of 50% Mg and 50% Sc", "family": "dipole layers between amorphous silica and largely crystalline hafnia", "design": {"dopant": "Sc", "codopant": "Mg", "share": 50}, "added_cations_1e14_per_cm2": {"Mg": 3.63, "Sc": 3.63}, "method": "Learned potentials made this structure. NEP89 quenched the two films, and PET-MAD relaxed them, and then, with every mass set to 25 u, melted the middle of the stack at 5000 K, held it at 3200 K for 4.5 ps, cooled it to 1400 K in 9 ps and then to 100 K, and relaxed it. r²SCAN at 500 eV (PAW, Γ point, dipole correction) then relaxed it for up to 12 steps, towards 0.12 eV/Å. Atoms tagged 0 stayed where the potentials put them, and those tagged 2 moved as one body. The undoped stacks' and crystalline oxides' values were calculated beforehand in the DFT code, with the same PAW files. A threshold shift is the vacuum step of a blank, which is the same stack with a layer of HfO₂, less this stack's.", "check_against_measurements": "This method missed its check: for six elements, differences between mean shifts were 0.32 V off, where 0.25 was allowed and predicting no change gives 0.44. That supports a large change's direction, and not its size. The other quantities are unchecked. Measured with Sc alone, in other stacks: −0.05 V for a whole film of its oxide, with fixed charge taken out (Adachi et al., ECS Transactions 11(4), 157, 2007).", "limits": "There is no silicon channel, gate metal or fixed charge, and the layer was put at the interface by hand. The potentials have no explicit long-range electrostatics. PET-MAD's energies favour large dipoles more than r²SCAN's do, so it probably exaggerates differences between layers. The slab's free faces can set its gap. The melt's height is fixed by an assumed volume for each oxide, which the added thickness mostly repeats.", "note": "This is one small glass. Its step scatters from glass to glass by 0.6 to 1.2 V, depending on the layer, so only the mean of many is a prediction. A state's shares are as the DFT code divides it among the atoms, and another division would give other shares.", "zero_of_the_shifts": "The blank only adds HfO₂ to HfO₂, which should shift nothing, yet its vacuum step lies 0.26 ± 0.05 V from that of the stack with no layer, for an unknown cause. So the zero of these shifts is unsure by about that much, and those from the blank were mostly more negative than the measured ones.", "threshold_shift_of_all_cells_V": {"mean": -0.277, "standard_error": 0.072, "cells": 128, "mean_from_the_stack_with_no_layer": -0.012}, "r2SCAN": {"vacuum_step_hafnia_less_silica_eV": -2.362, "slab_gap_eV": 3.193, "highest_filled_state_shares": {"O": 0.95, "Si": 0.03, "Hf": 0.0, "Mg": 0.01, "Sc": 0.01}, "lowest_empty_state_shares": {"O": 0.41, "Si": 0.0, "Hf": 0.56, "Mg": 0.01, "Sc": 0.02}, "threshold_shift_V": 1.412, "largest_force_left_eV_per_angstrom": 0.081, "dopants": {"Mg": {"effective_coordination_number": 3.87, "oxygen_bond_angstrom": 2.013, "share_of_its_oxygens_on_Si": 0.89, "share_of_its_oxygens_on_Hf": 0.39}, "Sc": {"effective_coordination_number": 4.79, "oxygen_bond_angstrom": 2.085, "share_of_its_oxygens_on_Si": 0.5, "share_of_its_oxygens_on_Hf": 0.7}}, "Si_O_Si_bridges": 38, "oxygens_on_one_Si": 20, "O_O_bonds": 0}, "structure_from_the_learned_potentials": {"cell_angstrom": [10.5, 10.5, 28.0], "elements": "O O O O Si O O Si O O O Si O O Si O O Si O O O O O O O O O O Si O Si O Si O O Si O Si O O O O Si O Si O O Si O O Si Si Si O O Si O O O O O Si Si O Si Si O Si Si Si O O O O O O O O O O Hf Hf Hf Hf Hf O Hf O O Hf Hf O O O O O O O O Hf O O O Hf Hf O Hf O O Hf Hf O Hf O O Hf O O O O O O Hf O O Hf Hf Hf O O Hf Hf Hf O Hf O O O O O O O O O Mg O Mg O O Sc Sc O O Sc O Sc O O Mg O Mg O", "tags": "010000101011000010001100101101100111011101101010101010001111111000110110212121212221211122121222221122121221111222212111122112112111222211111221111111111111111111", "positions_angstrom": [[1.927, 1.31, 7.449], [7.253, 5.352, 13.064], [3.949, 4.829, 5.678], [0.362, 1.265, 5.328], [1.901, 1.433, 5.816], [4.692, 8.739, 5.194], [0.523, 5.576, 16.758], [2.369, 4.428, 5.808], [9.325, 6.23, 11.542], [0.579, 6.617, 7.252], [5.256, 10.424, 16.658], [3.987, 4.998, 15.848], [9.398, 4.539, 7.029], [5.057, 4.369, 7.879], [8.849, 8.543, 5.874], [2.846, 0.21, 5.302], [0.013, 1.432, 12.107], [0.757, 1.27, 8.566], [10.086, 7.746, 5.153], [2.122, 8.178, 5.673], [9.666, 0.06, 14.012], [1.647, 9.997, 13.162], [7.41, 8.107, 5.241], [7.438, 3.297, 8.254], [5.67, 3.772, 10.429], [5.612, 6.641, 6.488], [4.536, 8.068, 9.507], [5.338, 6.688, 11.873], [5.364, 5.053, 6.448], [1.439, 6.408, 11.184], [6.192, 2.043, 14.198], [6.166, 9.104, 7.312], [8.04, 3.655, 6.777], [0.791, 3.952, 11.84], [0.024, 5.188, 9.351], [9.636, 9.029, 8.786], [9.86, 1.13, 7.761], [1.158, 2.434, 11.366], [6.288, 0.442, 14.244], [0.857, 2.279, 9.772], [2.357, 2.89, 5.255], [8.329, 9.733, 9.441], [3.009, 9.112, 13.36], [6.804, 4.389, 5.967], [0.003, 6.416, 10.41], [1.598, 4.3, 7.264], [6.551, 8.627, 11.001], [5.981, 8.136, 6.004], [7.29, 0.685, 11.378], [1.528, 5.65, 5.053], [6.992, 10.111, 10.282], [9.491, 1.085, 6.174], [6.312, 4.301, 9.016], [8.904, 10.156, 5.722], [3.611, 9.394, 7.5], [0.962, 7.053, 5.735], [7.003, 5.709, 9.35], [0.476, 10.047, 8.955], [10.104, 7.794, 9.722], [7.596, 2.635, 13.636], [3.406, 6.429, 16.438], [0.619, 0.692, 13.506], [4.964, 8.094, 11.079], [8.875, 8.168, 7.448], [4.966, 9.235, 8.391], [0.256, 5.11, 7.767], [5.302, 5.251, 14.88], [1.682, 5.262, 12.325], [3.306, 9.262, 5.9], [5.324, 9.945, 15.116], [5.647, 10.381, 9.359], [8.444, 2.309, 5.954], [2.544, 6.575, 22.885], [3.945, 1.609, 18.168], [2.54, 1.326, 22.888], [5.288, 8.07, 18.465], [6.042, 9.015, 22.943], [6.202, 2.764, 18.885], [4.289, 1.365, 20.933], [6.247, 10.347, 19.185], [9.542, 5.204, 21.413], [4.292, 2.618, 22.517], [0.793, 7.867, 22.515], [9.282, 6.284, 13.597], [7.791, 7.868, 22.515], [9.678, 10.228, 19.25], [0.837, 9.067, 18.782], [0.68, 9.992, 17.113], [7.791, 1.368, 20.932], [0.792, 2.617, 22.516], [0.872, 5.8, 18.734], [2.542, 9.015, 22.947], [9.977, 7.637, 15.221], [0.793, 4.089, 21.127], [0.788, 1.366, 20.931], [2.542, 3.766, 22.945], [9.54, 6.572, 22.885], [7.789, 6.617, 20.93], [8.454, 2.292, 18.28], [7.296, 8.294, 18.841], [6.04, 6.574, 22.885], [9.542, 3.763, 22.938], [8.32, 0.44, 16.371], [2.544, 10.454, 21.418], [4.35, 3.308, 19.014], [6.042, 1.325, 22.888], [6.042, 5.204, 21.414], [9.408, 4.455, 14.592], [9.613, 4.914, 19.289], [9.0, 6.491, 16.88], [8.523, 9.15, 15.068], [7.791, 9.34, 21.127], [6.042, 10.454, 21.418], [9.542, 9.012, 22.938], [6.042, 3.766, 22.942], [7.703, 4.194, 18.793], [4.29, 6.615, 20.928], [2.287, 7.388, 18.652], [2.716, 4.9, 19.253], [0.878, 5.779, 13.674], [2.75, 7.703, 13.996], [4.292, 4.088, 21.128], [4.291, 7.866, 22.515], [7.61, 6.421, 18.368], [6.222, 8.616, 15.057], [7.792, 2.618, 22.516], [7.423, 4.306, 14.982], [4.096, 6.42, 18.456], [4.292, 9.338, 21.128], [2.56, 10.047, 19.316], [9.856, 1.022, 17.539], [4.367, 10.216, 18.493], [9.543, 10.453, 21.415], [0.796, 9.34, 21.129], [2.542, 5.203, 21.415], [7.791, 4.09, 21.126], [5.718, 5.143, 19.351], [7.744, 6.378, 15.258], [0.402, 2.576, 16.988], [3.193, 4.748, 12.534], [10.162, 7.428, 18.428], [9.542, 1.321, 22.888], [0.791, 6.614, 20.931], [8.128, 4.51, 16.877], [1.599, 6.871, 15.272], [8.134, 8.48, 17.061], [8.568, 1.293, 12.564], [6.295, 2.622, 15.758], [2.802, 4.079, 15.231], [0.692, 3.672, 15.489], [5.177, 4.467, 12.111], [3.955, 8.968, 12.003], [2.569, 1.993, 11.873], [6.811, 1.414, 17.461], [4.467, 4.457, 17.329], [6.244, 6.969, 13.891], [8.112, 8.024, 13.387], [3.88, 10.01, 14.442], [3.015, 2.803, 13.571], [4.983, 2.753, 13.421], [7.432, 6.661, 10.914], [1.225, 1.944, 14.35]]}, "structure_after_r2SCAN": {"cell_angstrom": [10.5, 10.5, 28.0], "elements": "O O O O Si O O Si O O O Si O O Si O O Si O O O O O O O O O O Si O Si O Si O O Si O Si O O O O Si O Si O O Si O O Si Si Si O O Si O O O O O Si Si O Si Si O Si Si Si O O O O O O O O O O Hf Hf Hf Hf Hf O Hf O O Hf Hf O O O O O O O O Hf O O O Hf Hf O Hf O O Hf Hf O Hf O O Hf O O O O O O Hf O O Hf Hf Hf O O Hf Hf Hf O Hf O O O O O O O O O Mg O Mg O O Sc Sc O O Sc O Sc O O Mg O Mg O", "tags": "010000101011000010001100101101100111011101101010101010001111111000110110212121212221211122121222221122121221111222212111122112112111222211111221111111111111111111", "positions_angstrom": [[1.927, 1.31, 7.449], [7.271, 5.185, 12.979], [3.949, 4.829, 5.678], [0.362, 1.265, 5.328], [1.901, 1.433, 5.816], [4.692, 8.739, 5.194], [0.533, 5.371, 16.647], [2.369, 4.428, 5.808], [9.371, 6.169, 11.504], [0.579, 6.617, 7.252], [5.296, 10.248, 16.563], [3.998, 4.805, 15.741], [9.398, 4.539, 7.029], [5.057, 4.369, 7.879], [8.849, 8.543, 5.874], [2.846, 0.21, 5.302], [0.063, 1.31, 12.026], [0.757, 1.27, 8.566], [10.086, 7.746, 5.153], [2.122, 8.178, 5.673], [9.691, -0.107, 13.894], [1.66, 9.839, 13.057], [7.41, 8.107, 5.241], [7.438, 3.297, 8.254], [5.665, 3.643, 10.372], [5.612, 6.641, 6.488], [4.572, 8.017, 9.463], [5.379, 6.599, 11.828], [5.364, 5.053, 6.448], [1.485, 6.332, 11.159], [6.243, 1.857, 14.075], [6.166, 9.104, 7.312], [8.04, 3.655, 6.777], [0.83, 3.849, 11.856], [0.041, 5.158, 9.348], [9.645, 9.018, 8.787], [9.86, 1.13, 7.761], [1.2, 2.35, 11.33], [6.348, 0.254, 14.152], [0.871, 2.301, 9.745], [2.357, 2.89, 5.255], [8.333, 9.699, 9.456], [3.037, 8.999, 13.298], [6.804, 4.389, 5.967], [0.048, 6.393, 10.387], [1.598, 4.3, 7.264], [6.56, 8.575, 10.986], [5.981, 8.136, 6.004], [7.256, 0.636, 11.374], [1.528, 5.65, 5.053], [6.98, 10.062, 10.273], [9.491, 1.085, 6.174], [6.303, 4.269, 9.003], [8.904, 10.156, 5.722], [3.611, 9.394, 7.5], [0.962, 7.053, 5.735], [6.968, 5.671, 9.386], [0.471, 10.056, 8.975], [10.144, 7.781, 9.72], [7.655, 2.467, 13.556], [3.407, 6.221, 16.351], [0.644, 0.536, 13.412], [4.993, 8.002, 11.032], [8.875, 8.168, 7.448], [4.966, 9.235, 8.391], [0.256, 5.11, 7.767], [5.315, 5.069, 14.789], [1.73, 5.166, 12.283], [3.306, 9.262, 5.9], [5.346, 9.789, 15.012], [5.632, 10.364, 9.374], [8.444, 2.309, 5.954], [2.556, 6.264, 22.771], [3.914, 1.372, 18.055], [2.551, 1.015, 22.774], [5.29, 7.832, 18.325], [6.053, 8.704, 22.829], [6.205, 2.53, 18.717], [4.3, 1.054, 20.819], [6.256, 10.091, 19.087], [9.554, 4.893, 21.299], [4.304, 2.307, 22.403], [0.805, 7.556, 22.401], [9.311, 6.118, 13.527], [7.802, 7.557, 22.401], [9.7, 9.984, 19.145], [0.849, 8.824, 18.655], [0.681, 9.756, 16.992], [7.803, 1.057, 20.818], [0.804, 2.306, 22.402], [0.886, 5.551, 18.62], [2.554, 8.705, 22.833], [9.988, 7.465, 15.146], [0.805, 3.778, 21.013], [0.8, 1.056, 20.817], [2.554, 3.456, 22.831], [9.552, 6.261, 22.771], [7.801, 6.306, 20.816], [8.482, 2.07, 18.202], [7.303, 8.076, 18.703], [6.052, 6.263, 22.771], [9.554, 3.452, 22.824], [8.392, 0.253, 16.274], [2.556, 10.143, 21.304], [4.352, 3.064, 18.868], [6.053, 1.014, 22.774], [6.053, 4.893, 21.3], [9.437, 4.299, 14.511], [9.63, 4.66, 19.182], [9.013, 6.281, 16.771], [8.567, 8.983, 14.966], [7.803, 9.03, 21.013], [6.054, 10.143, 21.303], [9.554, 8.701, 22.824], [6.054, 3.455, 22.828], [7.72, 3.964, 18.672], [4.301, 6.304, 20.814], [2.296, 7.132, 18.573], [2.725, 4.632, 19.145], [0.919, 5.68, 13.626], [2.812, 7.611, 13.996], [4.303, 3.778, 21.014], [4.303, 7.555, 22.401], [7.626, 6.207, 18.262], [6.195, 8.435, 14.972], [7.804, 2.307, 22.402], [7.438, 4.121, 14.882], [4.112, 6.185, 18.362], [4.304, 9.028, 21.014], [2.579, 9.78, 19.202], [9.903, 0.832, 17.462], [4.384, 9.989, 18.38], [9.555, 10.143, 21.301], [0.807, 9.029, 21.015], [2.554, 4.892, 21.301], [7.803, 3.779, 21.012], [5.737, 4.892, 19.242], [7.749, 6.191, 15.178], [0.424, 2.398, 16.903], [3.237, 4.651, 12.48], [10.178, 7.188, 18.335], [9.554, 1.011, 22.774], [0.802, 6.304, 20.817], [8.145, 4.296, 16.772], [1.625, 6.735, 15.206], [8.141, 8.285, 16.951], [8.635, 1.184, 12.455], [6.33, 2.415, 15.649], [2.815, 3.891, 15.127], [0.71, 3.496, 15.388], [5.224, 4.355, 12.042], [3.965, 8.854, 11.948], [2.611, 1.873, 11.794], [6.845, 1.195, 17.319], [4.481, 4.242, 17.212], [6.247, 6.797, 13.83], [8.111, 7.852, 13.323], [3.9, 9.943, 14.35], [3.073, 2.636, 13.496], [5.042, 2.598, 13.323], [7.477, 6.628, 10.904], [1.253, 1.768, 14.272]]}, "run_times": ["melt and quench of 2 cells with the learned potential PET-MAD, 64 runs (162 atoms): 2,001 to 4,975 s each on 4 vCPUs (AMD EPYC, Intel Xeon).", "r²SCAN relaxation, 128 runs (162 atoms): 108 to 693 s each on 16 vCPUs (AMD EPYC, Intel Xeon).", "HSE06 single point, 4 runs (162 atoms): 415 to 692 s each on 16 vCPUs (AMD EPYC)."]}